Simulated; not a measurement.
{"series": "dissociative adsorption, as the site changes (reaction: Si₂H₆(g) → Si₂H₅* + H*; crystal: Si; face: (001)-2×1 with rebonded SB steps; cover of the other sites: none)", "what_changes": "the site", "about": "These values are gathered from the members' own records, and the series may have further members that aren't given here. A pair of members is compared in the methods that have both. The methods disagree on it if two put it in opposite orders, each by more than any stated margin, and it's otherwise too close to tell if one is within that margin. Signs are counted likewise. A percentage is null where the mean size is within the margin. Agreement between methods doesn't show that they're right.", "quantities": [{"quantity": "the barrier from the lowest earlier minimum on the surface to the saddle, in eV", "methods_and_checks": ["Plane-wave PAW DFT on slabs in the DFT code, with no zero-point terms. A learned potential proposed the structures, r²SCAN+rVV10 converged them, and any other method is a single point on those. This sort of step missed our check against measurements. Against 3 measured activation energies of hydrides' and HCl's sticking on Si(001) and Ge(001), with zero-point terms added and the lowest of our mechanisms for each, r²SCAN+rVV10 was off by 0.33 eV on average (98% of their mean size), and too low in each. On the same structures the error was 0.26 eV (77%) in HSE06-D3(BJ), 0.21 eV (62%) in rev-vdW-DF2, 0.19 eV (57%) in RPBE. An apparent activation energy of sticking is only a rough measure of the saddle's energy from the gas. RPBE has no dispersion term, so can put a state that dispersion binds, as it does a large adsorbed molecule, far too high. The methods' agreement is therefore also counted without it."], "members": [{"member": "at the two atoms of the upper terrace's last dimer (bare Si and bare Si)", "note": "Its own record lists a doubt.", "r²SCAN+rVV10": 0.34, "HSE06-D3(BJ)": 0.34, "rev-vdW-DF2": 0.37, "RPBE": 0.12}, {"member": "at two neighbouring rebonded atoms at a step's foot (bare Si and bare Si)", "note": "Its own record lists a doubt.", "r²SCAN+rVV10": 0.18, "HSE06-D3(BJ)": 0.23, "rev-vdW-DF2": 0.21, "RPBE": 0.18}], "agreement": {"margin": 0.03, "all methods but RPBE": {"on_each_member's_sign": {"agree": 2, "disagree": 0}, "on_each_pair's_order": {"agree": 1, "disagree": 0}}, "all methods": {"on_each_member's_sign": {"agree": 2, "disagree": 0}, "on_each_pair's_order": {"agree": 0, "disagree": 1}}, "HSE06-D3(BJ) against r²SCAN+rVV10": {"on_each_member's_sign": {"agree": 2, "disagree": 0}, "on_each_pair's_order": {"agree": 1, "disagree": 0}, "mean_difference": 0.025, "mean_absolute_difference_as_percent_of_the_mean_size": 9.6, "mean_absolute_difference_in_changes_between_members_as_percent_of_their_mean_size": 31.3}, "rev-vdW-DF2 against r²SCAN+rVV10": {"on_each_member's_sign": {"agree": 2, "disagree": 0}, "on_each_pair's_order": {"agree": 1, "disagree": 0}, "mean_difference": 0.03, "mean_absolute_difference_as_percent_of_the_mean_size": 11.5, "mean_absolute_difference_in_changes_between_members_as_percent_of_their_mean_size": 0.0}, "RPBE against r²SCAN+rVV10": {"on_each_member's_sign": {"agree": 2, "disagree": 0}, "on_each_pair's_order": {"agree": 0, "disagree": 1}, "mean_difference": -0.11, "mean_absolute_difference_as_percent_of_the_mean_size": 42.3, "mean_absolute_difference_in_changes_between_members_as_percent_of_their_mean_size": 137.5}}}, {"quantity": "the largest rise on the whole way from the reactants to the products, any desorption included, in eV", "methods_and_checks": ["Plane-wave PAW DFT on slabs in the DFT code, with no zero-point terms. A learned potential proposed the structures, r²SCAN+rVV10 converged them, and any other method is a single point on those. This sort of step missed our check against measurements. Against 3 measured activation energies of hydrides' and HCl's sticking on Si(001) and Ge(001), with zero-point terms added and the lowest of our mechanisms for each, r²SCAN+rVV10 was off by 0.33 eV on average (98% of their mean size), and too low in each. On the same structures the error was 0.26 eV (77%) in HSE06-D3(BJ), 0.21 eV (62%) in rev-vdW-DF2, 0.19 eV (57%) in RPBE. An apparent activation energy of sticking is only a rough measure of the saddle's energy from the gas. RPBE has no dispersion term, so can put a state that dispersion binds, as it does a large adsorbed molecule, far too high. The methods' agreement is therefore also counted without it."], "members": [{"member": "at the two atoms of the upper terrace's last dimer (bare Si and bare Si)", "note": "Its own record lists a doubt.", "r²SCAN+rVV10": 0.34, "HSE06-D3(BJ)": 0.34, "rev-vdW-DF2": 0.37, "RPBE": 0.21}, {"member": "at two neighbouring rebonded atoms at a step's foot (bare Si and bare Si)", "note": "Its own record lists a doubt.", "r²SCAN+rVV10": 0.18, "HSE06-D3(BJ)": 0.23, "rev-vdW-DF2": 0.21, "RPBE": 0.23}], "agreement": {"margin": 0.03, "all methods but RPBE": {"on_each_member's_sign": {"agree": 2, "disagree": 0}, "on_each_pair's_order": {"agree": 1, "disagree": 0}}, "all methods": {"on_each_member's_sign": {"agree": 2, "disagree": 0}, "on_each_pair's_order": {"agree": 0, "disagree": 0, "too_close_to_tell": 1}}, "HSE06-D3(BJ) against r²SCAN+rVV10": {"on_each_member's_sign": {"agree": 2, "disagree": 0}, "on_each_pair's_order": {"agree": 1, "disagree": 0}, "mean_difference": 0.025, "mean_absolute_difference_as_percent_of_the_mean_size": 9.6, "mean_absolute_difference_in_changes_between_members_as_percent_of_their_mean_size": 31.3}, "rev-vdW-DF2 against r²SCAN+rVV10": {"on_each_member's_sign": {"agree": 2, "disagree": 0}, "on_each_pair's_order": {"agree": 1, "disagree": 0}, "mean_difference": 0.03, "mean_absolute_difference_as_percent_of_the_mean_size": 11.5, "mean_absolute_difference_in_changes_between_members_as_percent_of_their_mean_size": 0.0}, "RPBE against r²SCAN+rVV10": {"on_each_member's_sign": {"agree": 2, "disagree": 0}, "on_each_pair's_order": {"agree": 0, "disagree": 0, "too_close_to_tell": 1}, "mean_difference": -0.04, "mean_absolute_difference_as_percent_of_the_mean_size": 34.6, "mean_absolute_difference_in_changes_between_members_as_percent_of_their_mean_size": 112.5}}}, {"quantity": "the saddle's energy from the gas, in eV", "methods_and_checks": ["Plane-wave PAW DFT on slabs in the DFT code, with no zero-point terms. A learned potential proposed the structures, r²SCAN+rVV10 converged them, and any other method is a single point on those. This sort of step missed our check against measurements. Against 3 measured activation energies of hydrides' and HCl's sticking on Si(001) and Ge(001), with zero-point terms added and the lowest of our mechanisms for each, r²SCAN+rVV10 was off by 0.33 eV on average (98% of their mean size), and too low in each. On the same structures the error was 0.26 eV (77%) in HSE06-D3(BJ), 0.21 eV (62%) in rev-vdW-DF2, 0.19 eV (57%) in RPBE. An apparent activation energy of sticking is only a rough measure of the saddle's energy from the gas. RPBE has no dispersion term, so can put a state that dispersion binds, as it does a large adsorbed molecule, far too high. The methods' agreement is therefore also counted without it."], "members": [{"member": "at the two atoms of the upper terrace's last dimer (bare Si and bare Si)", "note": "Its own record lists a doubt.", "r²SCAN+rVV10": -0.29, "HSE06-D3(BJ)": -0.49, "rev-vdW-DF2": -0.23, "RPBE": 0.21}, {"member": "at two neighbouring rebonded atoms at a step's foot (bare Si and bare Si)", "note": "Its own record lists a doubt.", "r²SCAN+rVV10": -0.53, "HSE06-D3(BJ)": -0.71, "rev-vdW-DF2": -0.46, "RPBE": 0.23}], "agreement": {"margin": 0.03, "all methods but RPBE": {"on_each_member's_sign": {"agree": 2, "disagree": 0}, "on_each_pair's_order": {"agree": 1, "disagree": 0}}, "all methods": {"on_each_member's_sign": {"agree": 0, "disagree": 2}, "on_each_pair's_order": {"agree": 0, "disagree": 0, "too_close_to_tell": 1}}, "HSE06-D3(BJ) against r²SCAN+rVV10": {"on_each_member's_sign": {"agree": 2, "disagree": 0}, "on_each_pair's_order": {"agree": 1, "disagree": 0}, "mean_difference": -0.19, "mean_absolute_difference_as_percent_of_the_mean_size": 46.3, "mean_absolute_difference_in_changes_between_members_as_percent_of_their_mean_size": 8.3}, "rev-vdW-DF2 against r²SCAN+rVV10": {"on_each_member's_sign": {"agree": 2, "disagree": 0}, "on_each_pair's_order": {"agree": 1, "disagree": 0}, "mean_difference": 0.065, "mean_absolute_difference_as_percent_of_the_mean_size": 15.9, "mean_absolute_difference_in_changes_between_members_as_percent_of_their_mean_size": 4.2}, "RPBE against r²SCAN+rVV10": {"on_each_member's_sign": {"agree": 0, "disagree": 2}, "on_each_pair's_order": {"agree": 0, "disagree": 0, "too_close_to_tell": 1}, "mean_difference": 0.63, "mean_absolute_difference_as_percent_of_the_mean_size": 153.7, "mean_absolute_difference_in_changes_between_members_as_percent_of_their_mean_size": 108.3}}}, {"quantity": "the adsorption energy, in eV", "methods_and_checks": ["Plane-wave PAW DFT on slabs in the DFT code, with no zero-point terms. A learned potential proposed the structures, r²SCAN+rVV10 converged them, and any other method is a single point on those. This sort of step missed our check against measurements. Against 3 measured activation energies of hydrides' and HCl's sticking on Si(001) and Ge(001), with zero-point terms added and the lowest of our mechanisms for each, r²SCAN+rVV10 was off by 0.33 eV on average (98% of their mean size), and too low in each. On the same structures the error was 0.26 eV (77%) in HSE06-D3(BJ), 0.21 eV (62%) in rev-vdW-DF2, 0.19 eV (57%) in RPBE. An apparent activation energy of sticking is only a rough measure of the saddle's energy from the gas. RPBE has no dispersion term, so can put a state that dispersion binds, as it does a large adsorbed molecule, far too high. The methods' agreement is therefore also counted without it."], "members": [{"member": "at the two atoms of the upper terrace's last dimer (bare Si and bare Si)", "note": "Its own record lists a doubt.", "r²SCAN+rVV10": -0.63, "HSE06-D3(BJ)": -0.83, "rev-vdW-DF2": -0.6, "RPBE": 0.08}, {"member": "at two neighbouring rebonded atoms at a step's foot (bare Si and bare Si)", "note": "Its own record lists a doubt.", "r²SCAN+rVV10": -0.71, "HSE06-D3(BJ)": -0.94, "rev-vdW-DF2": -0.68, "RPBE": 0.05}], "agreement": {"margin": 0.03, "all methods but RPBE": {"on_each_member's_sign": {"agree": 2, "disagree": 0}, "on_each_pair's_order": {"agree": 1, "disagree": 0}}, "all methods": {"on_each_member's_sign": {"agree": 0, "disagree": 2}, "on_each_pair's_order": {"agree": 0, "disagree": 0, "too_close_to_tell": 1}}, "HSE06-D3(BJ) against r²SCAN+rVV10": {"on_each_member's_sign": {"agree": 2, "disagree": 0}, "on_each_pair's_order": {"agree": 1, "disagree": 0}, "mean_difference": -0.215, "mean_absolute_difference_as_percent_of_the_mean_size": 32.1, "mean_absolute_difference_in_changes_between_members_as_percent_of_their_mean_size": 37.5}, "rev-vdW-DF2 against r²SCAN+rVV10": {"on_each_member's_sign": {"agree": 2, "disagree": 0}, "on_each_pair's_order": {"agree": 1, "disagree": 0}, "mean_difference": 0.03, "mean_absolute_difference_as_percent_of_the_mean_size": 4.5, "mean_absolute_difference_in_changes_between_members_as_percent_of_their_mean_size": 0.0}, "RPBE against r²SCAN+rVV10": {"on_each_member's_sign": {"agree": 0, "disagree": 2}, "on_each_pair's_order": {"agree": 0, "disagree": 0, "too_close_to_tell": 1}, "mean_difference": 0.735, "mean_absolute_difference_as_percent_of_the_mean_size": 109.7, "mean_absolute_difference_in_changes_between_members_as_percent_of_their_mean_size": 62.5}}}, {"quantity": "the reaction energy, in eV", "methods_and_checks": ["Plane-wave PAW DFT on slabs in the DFT code, with no zero-point terms. A learned potential proposed the structures, r²SCAN+rVV10 converged them, and any other method is a single point on those. This sort of step missed our check against measurements. Against 3 measured activation energies of hydrides' and HCl's sticking on Si(001) and Ge(001), with zero-point terms added and the lowest of our mechanisms for each, r²SCAN+rVV10 was off by 0.33 eV on average (98% of their mean size), and too low in each. On the same structures the error was 0.26 eV (77%) in HSE06-D3(BJ), 0.21 eV (62%) in rev-vdW-DF2, 0.19 eV (57%) in RPBE. An apparent activation energy of sticking is only a rough measure of the saddle's energy from the gas. RPBE has no dispersion term, so can put a state that dispersion binds, as it does a large adsorbed molecule, far too high. The methods' agreement is therefore also counted without it."], "members": [{"member": "at the two atoms of the upper terrace's last dimer (bare Si and bare Si)", "note": "Its own record lists a doubt.", "r²SCAN+rVV10": -2.34, "HSE06-D3(BJ)": -2.55, "rev-vdW-DF2": -2.15, "RPBE": -1.6}, {"member": "at two neighbouring rebonded atoms at a step's foot (bare Si and bare Si)", "note": "Its own record lists a doubt.", "r²SCAN+rVV10": -2.83, "HSE06-D3(BJ)": -3.03, "rev-vdW-DF2": -2.55, "RPBE": -1.89}], "agreement": {"margin": 0.03, "all methods but RPBE": {"on_each_member's_sign": {"agree": 2, "disagree": 0}, "on_each_pair's_order": {"agree": 1, "disagree": 0}}, "all methods": {"on_each_member's_sign": {"agree": 2, "disagree": 0}, "on_each_pair's_order": {"agree": 1, "disagree": 0}}, "HSE06-D3(BJ) against r²SCAN+rVV10": {"on_each_member's_sign": {"agree": 2, "disagree": 0}, "on_each_pair's_order": {"agree": 1, "disagree": 0}, "mean_difference": -0.205, "mean_absolute_difference_as_percent_of_the_mean_size": 7.9, "mean_absolute_difference_in_changes_between_members_as_percent_of_their_mean_size": 2.0}, "rev-vdW-DF2 against r²SCAN+rVV10": {"on_each_member's_sign": {"agree": 2, "disagree": 0}, "on_each_pair's_order": {"agree": 1, "disagree": 0}, "mean_difference": 0.235, "mean_absolute_difference_as_percent_of_the_mean_size": 9.1, "mean_absolute_difference_in_changes_between_members_as_percent_of_their_mean_size": 18.4}, "RPBE against r²SCAN+rVV10": {"on_each_member's_sign": {"agree": 2, "disagree": 0}, "on_each_pair's_order": {"agree": 1, "disagree": 0}, "mean_difference": 0.84, "mean_absolute_difference_as_percent_of_the_mean_size": 32.5, "mean_absolute_difference_in_changes_between_members_as_percent_of_their_mean_size": 40.8}}}]}